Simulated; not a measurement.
{"formula": "LaYAl6", "space_group": "R3m", "property": "relaxed structure and formation energy", "method": {"name": "r²SCAN", "program": "dft", "known_error": "On alloys and other crystals with few anions or none in our tests, it missed measured formation enthalpies by 0.05 eV per atom and volumes by 1.5% on average. Its competing phases and elements may have used any of our builds. Put on one zero, their energies agreed within 0.13 meV per atom in nine of ten, but about one magnetic run in fifty ended in another state."}, "notes": ["A learned potential took the relaxation's first steps, and DFT finished it. No distortion of lower symmetry was looked for, except any that an order of spins or orbitals brings, so the crystal may be unstable against one.", "The hull is built from a list of measured and predicted phases of these elements, in the same method. Most of those were relaxed by a learned potential and then loosely by DFT, which in a few left the potential's cell as it was.", "In our tests the cohesive energies of 22 transition metals missed by 0.4 eV per atom on average, and a compound carries its elements' errors in proportion.", "The states at the Fermi level are averaged over about 0.1 eV.", "A label such as La1 counts that element's sites, in the structure's order.", "The formation energy is relative to double hcp La, hcp Y (ferromagnetic in r²SCAN, unlike the real metal; the moments lower that metal by about 40 meV per Y atom) and fcc Al."], "values": {"formation_energy_eV_per_atom": -0.429, "energy_above_hull_meV_per_atom": 45, "cohesive_energy_eV_per_atom": 4.13, "band_gap_eV": 0.0, "states_at_fermi_level_per_eV_per_atom": 0.33, "unenhanced_sommerfeld_coefficient_mJ_per_K2_per_mol_of_atoms": 0.77, "density_g_per_cm3": 3.89, "volume_Å3_per_atom": 20.82, "magnetic_order": "none", "dimensions_of_bonding": 3, "is_polar": true, "nearest_neighbours_Å": {"Al–Al": 2.66, "Y–Al": 3.04, "La–Al": 3.13}, "neighbours": {"La1, La2 and La3": "12 Al at 3.13 to 3.23 Å", "Y1, Y2 and Y3": "12 Al at 3.04 to 3.23 Å [distorted anticuboctahedron]", "Al1": "6 Al (2 at 2.66, 2 at 2.83 and 2 at 2.88 Å), 2 La at 3.13 and 3.16 Å and 2 Y at 3.23 Å", "Al2 and Al6": "6 Al at 2.68 to 2.90 Å, 3 Y at 3.05 to 3.23 Å and 1 La at 3.16 Å", "Al3": "6 Al (2 at 2.89, 2 at 2.90 and 2 at 3.05 Å), 1 Y at 3.04 Å and 3 La (1 at 3.16 and 2 at 3.21 Å)", "Al4": "8 Al at 2.86 to 3.27 Å, 2 Y at 3.08 and 3.09 Å and 2 La at 3.21 Å [cuboctahedron]", "Al5": "6 Al (2 at 2.69, 2 at 2.83 and 2 at 2.89 Å), 1 Y at 3.08 Å and 3 La (1 at 3.19 and 2 at 3.23 Å)"}, "lowest_mixture_of_other_formulas": [{"formula": "LaAl3", "space_group": "P6_3/mmc", "share_of_atoms": 0.5, "formation_energy_eV_per_atom": -0.481, "structure_is_from": "the Materials Project"}, {"formula": "YAl3", "space_group": "P6_3/mmc", "share_of_atoms": 0.5, "formation_energy_eV_per_atom": -0.468, "structure_is_from": "the Materials Project"}], "energy_above_that_mixture_meV_per_atom": 45}, "structure": {"cell": {"a": 6.425, "c": 41.934}, "sites": [["La", "3a", 0, 0, 0], ["La", "3a", 0, 0, 0.1083], ["La", "3a", 0, 0, 0.5007], ["Y", "3a", 0, 0, 0.3922], ["Y", "3a", 0, 0, 0.6081], ["Y", "3a", 0, 0, 0.8936], ["Al", "9b", 0.1379, 0.8621, 0.7213], ["Al", "9b", 0.1391, 0.8609, 0.2224], ["Al", "9b", 0.1582, 0.8418, 0.8344], ["Al", "9b", 0.1639, 0.8361, 0.3331], ["Al", "9b", 0.1937, 0.8063, 0.4447], ["Al", "9b", 0.1942, 0.8058, 0.9449]], "relaxed_in": "r²SCAN", "before_relaxation": {"source": "a guess, made by putting other elements into another crystal's structure, and relaxing or resizing it with learned potentials", "space_group": "R3m", "cell": {"a": 6.416, "c": 42.152}, "sites": [["La", "3a", 0, 0, 0], ["La", "3a", 0, 0, 0.1083], ["La", "3a", 0, 0, 0.5006], ["Y", "3a", 0, 0, 0.3924], ["Y", "3a", 0, 0, 0.6078], ["Y", "3a", 0, 0, 0.8944], ["Al", "9b", 0.1394, 0.8606, 0.7211], ["Al", "9b", 0.1401, 0.8599, 0.2224], ["Al", "9b", 0.1551, 0.8449, 0.8348], ["Al", "9b", 0.1646, 0.8354, 0.3332], ["Al", "9b", 0.1931, 0.8069, 0.4447], ["Al", "9b", 0.1935, 0.8065, 0.9453]]}}, "notes_on_the_results": {"notes": ["Another structure of this formula, one built by analogy with a form of PrYAl₆, in space group P-6m2, lies 30 meV per atom below the crystal. That structure has a formation energy of −0.459 eV per atom and 21.0 Å³ per atom, and is listed with 8 atoms in its primitive cell. On its own mesh of k-points, that structure's gap is zero in r²SCAN.", "The relaxed crystal is itself among the listed phases, one built by analogy with a form of ErYAl₆.", "No moments survive from a start with parallel spins."]}, "run_times": {"relaxation_and_ground_state": ["The learned potential PET-MAD, first guess at the structure, which DFT may not use (24 atoms): 11 s on 4 vCPUs (AMD EPYC).", "r²SCAN single point (24 atoms, 25 k-points, spin-polarised): 25 s on 4 vCPUs (AMD EPYC).", "r²SCAN single point, 3 runs (24 atoms): from 6 s (100 k-points, light settings) to 16 s (242 k-points) on 16 vCPUs (AMD EPYC), summing to 33 s.", "r²SCAN relaxation (24 atoms, 100 k-points, 5 steps): 15 s on 16 vCPUs (AMD EPYC).", "r²SCAN single point with band energies (24 atoms, 100 k-points, bands at 50 k-points): 20 s on 16 vCPUs (AMD EPYC).", "Together these used 21 vCPU-minutes."]}}